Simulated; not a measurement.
{"formula": "Rb2LiCmBr6", "space_group": "Fm-3m", "property": "band gap", "method": {"name": "HSE06, without phonons or spin–orbit coupling, but for the values that name the coupling", "program": "dft", "known_error": "We have no test on such magnets, and in our tests on four magnetic dioxides of actinides HSE06 missed the measured gap by 0.3 eV on average."}, "notes": ["That is with the moments along c, and is only an estimate, since a magnet's band edges may be other states in the two methods.", "The remaining notes are on the crystal's structure and ground state.", "Nearly all the compounds of Cm from which the hull is built are copies of like elements' compounds, so a missing competing phase is likelier than usual.", "r²SCAN+rVV10 can choose the wrong magnetic order, or give one to a crystal that really has none."], "caution": "The crystal's structure or ground state is in some doubt; see the notes after the results.", "structure": {"cell": {"a": 10.965}, "sites": [["Rb", "8c", 0.25, 0.25, 0.25], ["Li", "4a", 0, 0, 0], ["Cm", "4b", 0.5, 0.5, 0.5], ["Br", "24e", 0.2431, 0, 0]], "relaxed_in": "r²SCAN+rVV10", "starting_structure": "a guess, made by putting other elements into another crystal's structure, with its cell estimated from like compounds, by learned potentials and a fit to DFT's volumes"}, "values": {"band_gap_eV": 5.32, "gap_type": "direct", "valence_top_at": "Γ", "conduction_bottom_at": "Γ", "least_direct_gap_eV": 5.32, "band_gap_with_spin_orbit_eV": 5.03}, "ground_state": {"method": "r²SCAN+rVV10", "program": "dft", "energy_above_hull_meV_per_atom": 37, "band_gap_eV": 3.6, "band_gap_with_spin_orbit_eV": 3.31, "magnetic_order": "ferromagnetic", "kind_of_order_is_decided_in_this_method": false}, "notes_on_the_results": {"notes": ["Both edges belong to the majority spin.", "The gap with spin–orbit coupling is HSE06's, less the 0.29 eV that the coupling takes from the gap in r²SCAN+rVV10 on this structure.", "The remaining notes are on the crystal's structure and ground state.", "The magnetic order is undecided, since the lowest states are too close to rank with confidence. The spins lie 7.8 Å or more apart and hardly couple, so they would be paramagnetic at all but the lowest temperatures."]}, "run_times": {"this_property": ["HSE06 single point with band energies (10 atoms, 16 k-points, bands at 3 k-points, spin-polarised): 36 s on 16 vCPUs (AMD EPYC)."]}}